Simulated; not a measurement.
{"formula": "La4GaAl3", "space_group": "Pmm2", "property": "relaxed structure and formation energy", "method": {"name": "r²SCAN", "program": "dft", "known_error": "On alloys and other crystals with few anions or none in our tests, it missed measured formation enthalpies by 0.05 eV per atom and volumes by 1.5% on average. Its competing phases and elements may have used any of our builds. Put on one zero, their energies agreed within 0.13 meV per atom in nine of ten, but about one magnetic run in fifty ended in another state."}, "notes": ["A learned potential took the relaxation's first steps, and DFT finished it. No distortion of lower symmetry was looked for, except any that an order of spins or orbitals brings, so the crystal may be unstable against one.", "The states at the Fermi level are averaged over about 0.1 eV.", "A label such as La1 counts that element's sites, in the structure's order.", "The formation energy is relative to double hcp La, α-Ga and fcc Al.", "Our list of phases has no other structure of this formula, so none was compared."], "structure": {"cell": {"a": 4.33, "b": 4.673, "c": 11.621}, "sites": [["La", "1a", 0, 0, 0], ["La", "1b", 0, 0.5, 0.4901], ["La", "1c", 0.5, 0, 0.715], ["La", "1d", 0.5, 0.5, 0.2139], ["Ga", "1a", 0, 0, 0.2872], ["Al", "1b", 0, 0.5, 0.7884], ["Al", "1c", 0.5, 0, 0.4156], ["Al", "1d", 0.5, 0.5, 0.9206]], "relaxed_in": "r²SCAN", "before_relaxation": {"source": "a calculated one from the Alexandria database", "space_group": "Pmm2", "cell": {"a": 4.324, "b": 4.603, "c": 11.659}, "sites": [["La", "1a", 0, 0, 0], ["La", "1b", 0, 0.5, 0.4943], ["La", "1c", 0.5, 0, 0.7107], ["La", "1d", 0.5, 0.5, 0.2132], ["Ga", "1a", 0, 0, 0.2863], ["Al", "1b", 0, 0.5, 0.7893], ["Al", "1c", 0.5, 0, 0.4168], ["Al", "1d", 0.5, 0.5, 0.9209]]}}, "values": {"formation_energy_eV_per_atom": -0.485, "energy_above_hull_meV_per_atom": 37, "cohesive_energy_eV_per_atom": 4.15, "band_gap_eV": 0.0, "states_at_fermi_level_per_eV_per_atom": 0.62, "unenhanced_sommerfeld_coefficient_mJ_per_K2_per_mol_of_atoms": 1.45, "density_g_per_cm3": 4.99, "volume_Å3_per_atom": 29.39, "magnetic_order": "antiferromagnetic", "kind_of_order_is_decided_in_this_method": true, "net_moment_μB_per_formula_unit": 0.0, "dimensions_of_bonding": 3, "is_polar": true, "nearest_neighbours_Å": {"Ga–Al": 2.63, "Al–Al": 2.65, "La–Al": 3.3, "La–Ga": 3.3}, "neighbours": {"La1": "6 Al (4 at 3.32 and 2 at 3.39 Å), 1 Ga at 3.34 Å and 6 La (2 at 3.96 and 4 at 4.04 Å)", "La2": "5 Al (4 at 3.30 and 1 at 3.47 Å), 2 Ga at 3.32 Å and 6 La (2 at 3.87 and 4 at 4.12 Å)", "La3": "7 Al (4 at 3.30, 2 at 3.34 and 1 at 3.48 Å) and 6 La (2 at 3.96 and 4 at 4.12 Å)", "La4": "4 Ga at 3.30 Å, 3 Al (2 at 3.31 and 1 at 3.41 Å) and 6 La (2 at 3.87 and 4 at 4.04 Å)", "Ga": "2 Al at 2.63 Å (111° apart) and 7 La (4 at 3.30, 2 at 3.32 and 1 at 3.34 Å)", "Al1 and Al3": "2 Al at 2.65 Å (109° apart) and 7 La at 3.30 to 3.47 Å", "Al2": "2 Ga at 2.63 Å (111° apart) and 7 La (4 at 3.30, 2 at 3.31 and 1 at 3.48 Å)"}, "lowest_mixture_of_other_formulas": [{"formula": "LaAl", "space_group": "Cmcm", "share_of_atoms": 0.75, "formation_energy_eV_per_atom": -0.466, "structure_is_from": "the Materials Project"}, {"formula": "LaGa", "space_group": "Cmcm", "share_of_atoms": 0.25, "formation_energy_eV_per_atom": -0.69, "structure_is_from": "the Materials Project"}], "energy_above_that_mixture_meV_per_atom": 37}, "notes_on_the_results": {"notes": ["The hull is built from a list of measured and predicted phases of these elements, in the same method. Most of those were relaxed by a learned potential and then loosely by DFT, which in a few left the potential's cell as it was. Unlike the crystal, the competing phases and elements weren't searched for opposed orders of spins that no one atom holds, which could lower some of them.", "Each spin is spread over several atoms or lies between them. The spin density's absolute value adds up to 0.72 μB per formula unit, and the moments within atomic spheres, without their signs, to 0.09. The state that counts as parallel spins has a net moment of 0.57 μB per formula unit, though part of that state's own spin density is opposed, so that its absolute value adds up to 0.78. DFT often gives a metal weak moments that the real one lacks, so this one's may not be real."]}, "run_times": {"relaxation_and_ground_state": ["The learned potential PET-MAD, first guess at the structure, which DFT may not use (8 atoms): 14 s on 4 vCPUs (AMD EPYC).", "r²SCAN single point, 7 runs (8 atoms): from 24 s (128 k-points, light settings) to 60 s (128 k-points, spin-polarised, light settings) on 4 vCPUs, summing to 4.0 min.", "r²SCAN single point, 5 runs (spin-polarised): from 15 s (16 atoms, 64 k-points, light settings) to 39 s (8 atoms, 384 k-points) on 16 vCPUs (AMD EPYC), summing to 2.0 min.", "r²SCAN relaxation, 2 runs (8 atoms): 12 s (168 k-points, 4 steps) and 1.7 min (196 k-points, spin-polarised, 8 steps) on 16 vCPUs (AMD EPYC).", "r²SCAN single point, 23 runs (spin-polarised): from 29 s (16 atoms, 40 k-points, light settings) to 39 min (16 atoms, 216 k-points) on 4 vCPUs (Intel Xeon), summing to 96 min.", "r²SCAN single point (16 atoms, 440 k-points, spin-polarised): 3.6 min on 16 vCPUs (Intel Xeon).", "r²SCAN single point (16 atoms, 440 k-points, spin-polarised): 49 min on 4 vCPUs (Intel Xeon).", "r²SCAN single point with band energies (16 atoms, 216 k-points, bands at 105 k-points, spin-polarised): 15 min on 4 vCPUs (Intel Xeon).", "Together these used 13 vCPU-hours."]}}